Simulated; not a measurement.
{"formula": "SrNiAuP", "space_group": "P4/nmm", "property": "electric field gradients and quadrupole couplings", "method": {"name": "r²SCAN", "program": "our DFT code", "known_error": "These runs use's own PAW data, which differ from the ground state's."}, "notes": ["The gradients are for atoms at rest. Vzz is the tensor's principal value of largest size. A coupling is the size of eQVzz/h, for the isotope's tabulated quadrupole moment Q (Stone, IAEA, INDC(NDS)-0833, 2021).", "Spin–orbit coupling is left out, which can move the gradients at and beside Au. In our tests it moved some heavy elements' by next to nothing, and Bi's in Bi₂Se₃ by over half."], "caution": "Some of these results are doubtful; see the notes after them.", "values": {"sites": {"Sr": {"Vzz_1e21_V_per_m2": -5.03, "asymmetry": 0.0, "isotope": "87Sr", "quadrupole_coupling_size_MHz": 37.1, "highest_NQR_line_MHz": 6.19}, "Ni": {"Vzz_1e21_V_per_m2": 0.89, "asymmetry": 0.0, "isotope": "61Ni", "quadrupole_coupling_size_MHz": 3.49, "highest_NQR_line_MHz": 1.75}, "Au": {"Vzz_1e21_V_per_m2": 38.3, "asymmetry": 0.0, "Vzz_axis": "along c", "isotope": "197Au", "quadrupole_coupling_size_MHz": 506, "highest_NQR_line_MHz": 253}, "P": {"Vzz_1e21_V_per_m2": 0.26, "asymmetry": 0.0}}}, "structure": {"origin_choice": 2, "cell": {"a": 3.871, "c": 10.669}, "sites": [["Sr", "2c", 0.25, 0.25, 0.2514], ["Ni", "2a", 0.75, 0.25, 0], ["Au", "2b", 0.75, 0.25, 0.5], ["P", "2c", 0.25, 0.25, 0.892]], "relaxed_in": "r²SCAN", "starting_structure": "a calculated one from the Alexandria database"}, "ground_state": {"method": "r²SCAN", "program": "our DFT code", "energy_above_hull_meV_per_atom": 73, "magnetic_order": "none"}, "notes_on_the_results": {"notes": ["By Löwdin's projections in our DFT code, Au's d orbitals hold 9.70 electrons, and dxy + dx²−y² − (dxz + dyz)/2 − dz² is −0.01, with z along the axis of Vzz. These counts move charge from anions to cations, so they compare only between sites with like neighbours, and to about 0.03 electron. A positive imbalance makes Vzz more positive, but uneven p orbitals, which aren't counted, often outweigh it.", "The gradient at Au is less sure than the known error says. Those of linear gold(I) were 11 to 38% too small, and those of square-planar gold(III) up to 1.9 mm/s off, most of all where the measured one is near zero.", "The gradient at Ni is less sure than the known error says. In our repeats of gradients over 0.3 × 10²¹ V/m² that passed our other checks, our DFT code's and VASP's sizes differed by over a quarter at 17 of 48 sites of Ni, against 4% of the sites of most other elements.", "At Sr, Ni and P, a coarser mesh of k-points may change the gradient by up to a quarter, or by 0.04 × 10²¹ V/m² where it is small."]}, "run_times": {"this_property": ["Our DFT code, r²SCAN single point with electric field gradients (8 atoms, 2,420 k-points): 48 s on 4 vCPUs (Intel Xeon).", "Our DFT code, r²SCAN single point with electric field gradients on a coarser k-mesh as a check (8 atoms, 1,152 k-points): 95 s on 4 vCPUs (Intel Xeon).", "Our DFT code, r²SCAN single point (8 atoms, 588 k-points): 17 s on 4 vCPUs (AMD EPYC).", "Together these used 11 vCPU-minutes."]}}